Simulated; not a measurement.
{"formula": "CaAl2SiO6", "space_group": "Cc", "property": "Seebeck coefficient against doping and temperature", "of": {"carriers": "electrons"}, "method": {"name": "Boltzmann equation at a constant relaxation time, on r²SCAN's bands with spin–orbit coupling", "program": "The DFT code and BoltzTraP2 26.3.1", "known_error": "In our only tests with gaps over 1 eV in r²SCAN, on three oxides and TiCoSb, whose gaps reach 2.2 eV, it fell short of all 14 measured coefficients, typically by a third."}, "notes": ["BoltzTraP2 interpolated the bands from 148 k-points that symmetry leaves distinct, and misses further points near the edges by about 1 meV.", "Each mass is that of one parabolic band with as many electrons and the same conductivity or Seebeck coefficient.", "The values without an axis are for grains of all orientations side by side. In so low a symmetry the axes are the conductivity's principal ones, which are found anew at each doping and temperature.", "While one sign of carrier conducts, the coefficient depends on how the relaxation time changes with energy, and not on its length. The second set of values has scattering in proportion to the density of states, which in doped crystals missed measurements by more, nearly always falling short, and sometimes had the wrong sign.", "The highest power factor is sought among the dopings of 10¹⁷ to 10²¹ per cm³ that give the coefficient the carriers' own sign, and leave the Fermi level within 0.5 eV of the gap.", "Doping only moves the Fermi level in the static crystal's bands, which is crude at 10²¹ per cm³. Phonon drag and polarons are left out, and whether the crystal can be so doped or so heated isn't calculated.", "The remaining notes are on the crystal's structure and ground state.", "The gap in r²SCAN is typically 20 to 30% too narrow, by our tests."], "caution": "Some of these results are doubtful; see the notes after them.", "values": {"net_doping_per_cm3": [1e+18, 1e+19, 1e+20, 1e+21], "seebeck_coefficient_microvolt_per_K": {"300 K": [-390, -201, -62, null], "600 K": [-480, -285, -115, null], "900 K": [-534, -337, -156, null]}, "seebeck_coefficient_with_scattering_by_density_of_states_microvolt_per_K": {"300 K": [-341, -158, -39, null], "600 K": [-431, -238, -78, null], "900 K": [-483, -287, -112, null]}, "seebeck_coefficient_by_axis_microvolt_per_K": {"best conducting": {"300 K": [-390, -201, -63, null], "600 K": [-481, -286, -116, null], "900 K": [-535, -339, -157, null]}, "second": {"300 K": [-390, -200, -62, null], "600 K": [-480, -285, -114, null], "900 K": [-534, -337, -155, null]}, "third": {"300 K": [-390, -200, -62, null], "600 K": [-480, -285, -114, null], "900 K": [-533, -336, -154, null]}}, "conductivity_over_relaxation_time_1e18_per_ohm_m_s": {"300 K": [0.062, 0.61, 5.8, null], "600 K": [0.06, 0.6, 5.7, null], "900 K": [0.058, 0.58, 5.6, null]}, "conductivity_over_relaxation_time_by_axis_1e18_per_ohm_m_s": {"best conducting": {"300 K": [0.066, 0.66, 6.3, null], "600 K": [0.064, 0.64, 6.2, null], "900 K": [0.063, 0.62, 6.1, null]}, "second": {"300 K": [0.06, 0.6, 5.7, null], "600 K": [0.059, 0.58, 5.6, null], "900 K": [0.057, 0.56, 5.4, null]}, "third": {"300 K": [0.059, 0.59, 5.5, null], "600 K": [0.057, 0.57, 5.4, null], "900 K": [0.055, 0.55, 5.3, null]}}, "fermi_level_above_the_conduction_band_bottom_eV": {"300 K": [-0.05, 0.02, 0.17, null], "600 K": [-0.16, -0.03, 0.15, null], "900 K": [-0.29, -0.1, 0.13, null]}, "conductivity_mass_in_electron_masses": {"300 K": [0.46, 0.46, 0.48, null], "600 K": [0.47, 0.47, 0.49, null], "900 K": [0.49, 0.49, 0.5, null]}, "seebeck_mass_in_electron_masses": {"300 K": [0.45, 0.45, 0.46, null], "600 K": [0.45, 0.45, 0.46, null], "900 K": [0.46, 0.46, 0.46, null]}, "highest_power_factor_over_relaxation_time_1e10_W_per_m_K2_s": {"300 K": 2.8, "600 K": 7.6, "900 K": 14}, "doping_at_that_power_factor_per_cm3": {"300 K": 3e+19, "600 K": 7e+19, "900 K": 1e+20}, "seebeck_coefficient_at_that_power_factor_microvolt_per_K": {"300 K": -130, "600 K": -134, "900 K": -138}, "gap_of_these_bands_eV": 5.61}, "structure": {"cell": {"a": 9.631, "b": 8.631, "c": 5.268, "beta": 105.91}, "sites": [["Ca", "4a", 0, 0.1866, 0], ["Al", "4a", 0.0081, 0.4107, 0.5208], ["Al", "4a", 0.2972, 0.402, 0.9695], ["Si", "4a", 0.2223, 0.0963, 0.5418], ["O", "4a", 0.1065, 0.4266, 0.8833], ["O", "4a", 0.1402, 0.2576, 0.4626], ["O", "4a", 0.1626, 0.0111, 0.7714], ["O", "4a", 0.3737, 0.4742, 0.7329], ["O", "4a", 0.3719, 0.2226, 0.0802], ["O", "4a", 0.3973, 0.0898, 0.634]], "relaxed_in": "r²SCAN", "starting_structure": "a calculated one from the Materials Project"}, "ground_state": {"method": "r²SCAN", "program": "dft", "energy_above_hull_meV_per_atom": 56, "magnetic_order": "none"}, "notes_on_the_results": {"notes": ["The bands have a gap of 5.61 eV, against a gap of 5.61 eV without spin–orbit coupling.", "Within 0.3 eV of their bottom, the conduction bands have minima at Γ (one valley).", "A null Seebeck coefficient at one doping is where the Fermi level would lie over 0.5 eV beyond the gap, which wasn't calculated.", "The remaining notes are on the crystal's structure and ground state.", "Another structure of this formula, one from the Materials Project in space group C2, lies 36 meV per atom below the crystal."]}, "run_times": {"this_property": ["r²SCAN+SOC single point with band energies, 3 runs (20 atoms, 45 k-points): from 24 s (bands at 46 k-points) to 51 s (bands at 86 k-points) on 16 vCPUs (AMD EPYC), summing to 1.9 min.", "BoltzTraP2, band interpolation and Boltzmann transport (20 atoms, 22 bands, 148 irreducible k-points): 7 s on 4 vCPUs (Intel Xeon).", "BoltzTraP2, band interpolation and search for valleys (20 atoms, 22 bands, 148 irreducible k-points): 3 s on 4 vCPUs (Intel Xeon).", "Together these used 31 vCPU-minutes."]}}